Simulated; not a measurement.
{"step": "CH3C(C)CHC(C)CH3* → CH3C(C)CHC(C)CH2* + H*", "face": "Ru(0001)", "about": "Part of a network of reactions for the thermal atomic layer deposition of Ru on itself. The slab was cut from the crystal at rev-vdW-DF2's lattice (a = 2.711, c = 4.276 Å), and is 6.4 Å thick, with its lowest 50% of atoms held. In rev-vdW-DF2's tests of this slab with Cl, CO and an adatom, a finer k-mesh than the energies' moved an energy of adsorption by up to 0.01 eV (0.5%), a wider cell (where the site was the same) by 0.01 eV (0.6%), and more held layers by 0.07 eV (3.3%), where the percentages are of those energies' mean size.", "method": "Plane-wave PAW DFT in our DFT code. rev-vdW-DF2 made the structures and vibrations, from starts that learned potentials proposed, and r²SCAN+rVV10, optB88-vdW and RPBE are single points on those structures. optB88-vdW is close kin to rev-vdW-DF2, so their agreement shows little, and RPBE has no dispersion, so it binds large fragments too weakly. A star marks what is adsorbed. Each fragment is alone in its cell on a clean face, where a film that grows is crowded and rough. Energies are electronic, with no zero-point energy unless they say so. The slab is Ru64, with its lowest 32 atoms held, in a cell of 1.02 nm² by 25 Å, with a dipole correction. Its k-mesh is 2×2 shifted for structures and 3×3 shifted for energies, which are extrapolated from a Gaussian smearing of 0.2 eV. Each energy had a search for lower electronic states. rev-vdW-DF2's also tested for a magnet, and the other methods have spin only where it found one. Wavenumbers are with the slab held still, so by the reduced mass the stretch of a bond to one of its atoms is too low, by up to about half where that atom is much the lighter. Reactants and products are each at their lowest found, and apart, from runs that aren't among those timed here. Atoms count as bonded within 1.22 times the sum of their covalent radii plus 0.1 Å, and hollows of different stacking aren't told apart.", "search": "The learned potential PET-MAD began 18 scans and 40 guesses with the bonds half made, and refined the lowest, which it also tried at 24 other places. Another learned potential climbed from 32 copies of the lowest tops. DFT tried 3 of the lowest paths, and a lower one may exist. Moves between sites and conformers are taken to be faster than the step. One calculator jumped between all these structures, which is the likely cause of any warning on its trajectory's energy.", "known_errors": ["Against 15 barriers of small molecules on Ru, Rh, Ir and NiAl, derived from measurements (three are those of functionals that match molecular beams, one of them RPBE), the mean absolute error was 0.41 eV (46% of the mean size) in rev-vdW-DF2, 0.50 (55%) in r²SCAN+rVV10, 0.35 (39%) in optB88-vdW and 0.16 (18%) in RPBE. On average rev-vdW-DF2 put the 7 from the gas 0.56 eV (77%) too low, the 5 splittings on the surface 0.29 eV (31%) too low and the 3 recombinations 0.28 eV (22%) too high. In rev-vdW-DF2, 29 differences between them of over 0.2 eV (0.87 on average) were 58% off, and 86% had the right sign. So rev-vdW-DF2 missed our pass mark (0.2 eV and 25%, with differences under 50% off and 85% right in sign). RPBE met it. Trends between faces are barely tested. No measured case had a halogen, a precursor or a large ligand, or was on Mo or a silicide.", "A random 162 steps were searched again on PET-MAD alone, about three times as hard and from another seed. In rev-vdW-DF2 its top was over 0.1 eV lower (about 14% of a typical barrier) in 24, and that much higher in 11. Only 10 of the lower ones were converged saddles that lead to the products, and those were at most 0.5 eV lower.", "As a test of the program alone, VASP made r²SCAN+rVV10 single points on the same structures for 1099 steps of smaller fragments without spin. Its barriers differed from our DFT code's by a mean 0.004 eV (0.6% of their mean size), and by at most 0.03."], "outcome": "The top is a saddle that was converged on DFT's forces, with a negative curvature along its mode. DFT relaxations from its two sides gave the structures before and after it. Those could stop at 0.05 eV/Å, so either may be a shelf and no true minimum.", "top_above_the_reactants_eV": {"rev-vdW-DF2": 1.02, "r²SCAN+rVV10": 1.06, "optB88-vdW": 1.13, "RPBE": 1.23, "range": "0.21 eV, 19% of their mean size (0.11 eV without RPBE)"}, "reaction_energy_eV": {"rev-vdW-DF2": 0.09, "r²SCAN+rVV10": -0.01, "optB88-vdW": 0.22, "RPBE": 0.34, "range": "0.35 eV, 212% of their mean size (0.23 eV without RPBE)", "signs": "too near zero to tell"}, "rates": {"about": "By transition-state theory, at kT/h over the highest in free energy of the top and the two sides, with no tunnelling, diffusion or count of equivalent paths. Where two fragments meet, a constant is per site, and is to be multiplied by both coverages. The adsorbate's atoms vibrate harmonically on a rigid slab, with imaginary modes and those under 50 cm⁻¹ raised to that, which understates the entropy of what is loosely bound.", "°C": [200, 300, 400], "forward": {"rev-vdW-DF2_zero_point_change_to_the_top_eV": -0.18, "rev-vdW-DF2_prefactor_over_the_top_at_300_°C_per_s": "3.5e+12", "log10_rate_constant_per_s": {"rev-vdW-DF2": [3.5, 5.1, 6.3], "r²SCAN+rVV10": [3.1, 4.8, 6.0], "optB88-vdW": [2.4, 4.2, 5.5], "RPBE": [1.3, 3.3, 4.8], "range": [2.2, 1.8, 1.5], "range_without_RPBE": [1.1, 0.9, 0.8]}}, "backward": {"rev-vdW-DF2_zero_point_change_to_the_top_eV": -0.04, "rev-vdW-DF2_prefactor_over_the_top_at_300_°C_per_s": "1.2e+13", "log10_rate_constant_per_s": {"rev-vdW-DF2": [3.4, 5.2, 6.4], "r²SCAN+rVV10": [2.0, 4.0, 5.4], "optB88-vdW": [3.7, 5.4, 6.6], "RPBE": [3.9, 5.6, 6.7], "range": [1.9, 1.6, 1.3], "range_without_RPBE": [1.7, 1.4, 1.2]}}}, "in_rev-vdW-DF2": {"apart": {"CH3C(C)CHC(C)CH3*": "C to 3 Ru (×2); C to 1 Ru (×2)", "CH3C(C)CHC(C)CH2*": "C to 3 Ru (×2); C to 1 Ru (×3)", "H*": "H to 3 Ru"}, "along_the_path": {"before": {"eV_against_the_top_on_the_structures_mesh": -1.04, "parting_C3–H5_Å": 1.1, "bonded": "C to 3 Ru (×2); C to 1 Ru (×2)"}, "top": {"eV_against_the_top_on_the_structures_mesh": 0.0, "parting_C3–H5_Å": 1.65, "bonded": "C to 3 Ru (×2); C to 1 Ru (×2); H to 1 Ru"}, "after": {"eV_against_the_top_on_the_structures_mesh": -0.74, "parting_C3–H5_Å": 2.61, "bonded": "C to 3 Ru (×2); C to 1 Ru (×4); H to 3 Ru"}}, "at_the_top": {"bonds_to_the_slab_Å": {"C1–Ru(s)": [1.96, 1.98, 2.16], "C2–Ru(s)": [2.17], "H5–Ru(s)": [1.73], "C9–Ru(s)": [2.25], "C10–Ru(s)": [2.0, 2.03, 2.09]}, "own_bonds_Å": {"C1–C2": 1.44, "C2–C3": 1.48, "C2–C7": 1.43, "C7–C9": 1.46, "C9–C10": 1.44, "C9–C11": 1.51}, "bader_charge_e": -1.12, "bader_charges_e": {"C1": -0.47, "C2": -0.07, "C3": -0.1, "C7": -0.07, "C9": -0.06, "C10": -0.48, "C11": 0.03}, "work_function_eV": {"clean": 5.3, "with_it": 4.45}, "d_band_centre_of_the_bonded_atoms_when_clean_eV": -1.46, "largest_move_of_a_slab_atom_Å": 0.14, "wavenumbers_cm-1": "961i 110 134 182 212 242 250 301 316 386 399 453 474 516 535 596 610 648 706 844 892 924 982 995 1006 1040 1148 1185 1279 1309 1349 1382 1389 1414 1429 1589 2913 2974 2992 3002 3025 3071", "structure_Å": "C1 0.00 0.00 1.25; C2 -0.98 -0.64 2.09; C3 -0.77 -2.07 2.41; H4 0.25 -2.33 2.70; H5 -1.34 -3.26 1.42; H6 -1.52 -2.50 3.10; C7 -2.18 0.10 2.35; H8 -2.97 -0.42 2.89; C9 -2.37 1.54 2.21; C10 -1.52 2.31 1.35; C11 -3.34 2.20 3.17; H12 -4.27 1.62 3.26; H13 -3.59 3.22 2.84; H14 -2.88 2.26 4.18; Ru(s) -1.59 -0.78 0.01; Ru(s) 1.30 -0.82 0.04; Ru(s) -0.11 1.61 0.11; Ru(s) -0.21 -3.10 0.13; Ru(s) -2.95 1.55 0.04; Ru(s) -1.53 3.94 0.13"}}, "run_times": ["a search for a fragment's poses with the learned potential PET-MAD (78 atoms): 294 s on 16 vCPUs (AMD EPYC).", "a search for a step's saddles with the learned potential PET-MAD (78 atoms): 747 s on 16 vCPUs (AMD EPYC).", "rev-vdW-DF2 search for a saddle and its ends in our DFT code, with the learned potential PET-MAD choosing the steps, 2 runs (78 atoms): 449 to 596 s each on 16 vCPUs (AMD EPYC).", "rev-vdW-DF2 relaxation of a slab in our DFT code (64 atoms): 29 s on 16 vCPUs (AMD EPYC).", "rev-vdW-DF2 single point on a slab in our DFT code, with a search for lower electronic states, 3 runs (64 to 78 atoms): 18 to 319 s each on 16 vCPUs (AMD EPYC).", "r²SCAN+rVV10 single point on a slab in our DFT code, with a search for lower electronic states, 2 runs (64 to 78 atoms): 115 to 231 s each on 16 vCPUs (AMD EPYC).", "optB88-vdW single point on a slab in our DFT code, with a search for lower electronic states, 2 runs (64 to 78 atoms): 35 to 52 s each on 16 vCPUs (AMD EPYC).", "RPBE single point on a slab in our DFT code, with a search for lower electronic states, 2 runs (64 to 78 atoms): 31 to 39 s each on 16 vCPUs (AMD EPYC).", "searches for saddles and their ends with a learned potential, and not DFT (78 atoms): 14 s on one shared H100.", "rev-vdW-DF2 force constants of an adsorbate by finite differences in our DFT code, 3 runs (78 atoms): 343 to 363 s each on 16 vCPUs (AMD EPYC)."]}